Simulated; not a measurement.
{"formula": "Y8CuZn2", "space_group": "C2/m", "property": "plasma frequency and Fermi velocity", "method": {"name": "r²SCAN", "program": "The DFT code and BoltzTraP2 26.3.1", "known_error": "In our tests on 28 metals, its plasma frequencies missed the measured ones by 13% in the median and were mostly too high, most of all in the magnets Fe and FeSn, at 1.7 and 2.6 times the measured."}, "notes": ["BoltzTraP2 interpolated the bands from 1504 irreducible k-points. The sums over the Fermi surface are at 300 K, without spin–orbit coupling. The plasma frequency is Drude's, unscreened. All electrons are taken to have one mean free path λ, which isn't calculated. Correlations that make electrons heavier are left out.", "These are the figures of the magnetic order that is given, and can change much with that order."], "caution": "The crystal's structure or ground state is in some doubt; see the notes after the results.", "values": {"plasma_frequency_eV": 1.78, "rms_fermi_velocity_1e5_m_per_s": 2.32, "resistivity_times_mean_free_path_1e-16_ohm_m2": 38.3, "lowest_plasma_frequency_eV": 1.22, "highest_plasma_frequency_eV": 2.13, "resistivity_times_mean_free_path_along_best_axis_1e-16_ohm_m2": 27.9, "resistivity_times_mean_free_path_along_worst_axis_1e-16_ohm_m2": 74.7, "spin_polarisation_of_current_percent": -8}, "structure": {"cell": {"a": 17.837, "b": 5.123, "c": 6.777, "beta": 106.96}, "sites": [["Y", "4i", 0.0901, 0, 0.4477], ["Y", "4i", 0.1642, 0, 0.9752], ["Y", "4i", 0.2998, 0, 0.6774], ["Y", "4i", 0.4716, 0, 0.2128], ["Cu", "2a", 0, 0, 0], ["Zn", "4i", 0.3159, 0, 0.2732]], "relaxed_in": "r²SCAN", "starting_structure": "a calculated one from the Alexandria database"}, "ground_state": {"method": "r²SCAN", "program": "dft", "energy_above_hull_meV_per_atom": 53, "magnetic_order": "ferromagnetic", "kind_of_order_is_decided_in_this_method": false}, "notes_on_the_results": {"notes": ["The plasma frequency is 2.13 eV at 7° from the normal to the bc plane, 1.87 at 7° from c and 1.22 along b, with a root mean square of 1.78.", "The resistivity times λ is 27.9 × 10⁻¹⁶ Ω m² at 11° from the normal to the bc plane, 34.4 at 11° from c and 74.7 along b, with a harmonic mean of 38.3.", "The mean plasma frequency is 1.21 eV for the majority spin and 1.31 eV for the minority spin, which add in squares. In these sums the two spins have 0.29 and 0.31 states per eV and atom, with root-mean-square velocities of 2.26 and 2.38 × 10⁵ m/s. With one relaxation time, the current's spin polarisation is 8%, in favour of the minority spin.", "The remaining notes are on the crystal's structure and ground state.", "The magnetic order is undecided, since a rougher run with opposed spins, which are slight within the atomic spheres, ended near or below parallel spins and wasn't followed up. DFT often gives a metal weak moments that the real one lacks, so this one's may not be real."]}, "run_times": {"this_property": ["r²SCAN single point with band energies, 8 runs (11 atoms, 320 k-points, spin-polarised): from 38 s (bands at 69 k-points) to 86 s (bands at 320 k-points) on 16 vCPUs (AMD EPYC), summing to 9.3 min.", "BoltzTraP2, band interpolation and Boltzmann transport, 4 runs (11 atoms): from 4 s (15 bands, 69 irreducible k-points) to 13 s (16 bands, 1,504 irreducible k-points) on 4 vCPUs (AMD EPYC), summing to 28 s.", "Together these used 2.5 vCPU-hours."]}}